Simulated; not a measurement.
{"formula": "SiS2", "space_group": "P2_1/c", "property": "Seebeck coefficient against doping and temperature", "of": {"carriers": "holes"}, "method": {"name": "Boltzmann equation at a constant relaxation time, on r²SCAN's bands with spin–orbit coupling and without rVV10", "program": "The DFT code and BoltzTraP2 26.3.1"}, "notes": ["BoltzTraP2 interpolated the bands from 272 k-points that symmetry leaves distinct, and misses further points near the edges by about 2 meV.", "Each mass is that of one parabolic band with as many holes and the same conductivity or Seebeck coefficient.", "The values without an axis are for grains of all orientations side by side. In so low a symmetry the axes are the conductivity's principal ones, which are found anew at each doping and temperature.", "While one sign of carrier conducts, the coefficient depends on how the relaxation time changes with energy, and not on its length. The second set of values has scattering in proportion to the density of states, which in doped crystals missed measurements by more, nearly always falling short, and sometimes had the wrong sign.", "Doping only moves the Fermi level in the static crystal's bands, which is crude at 10²¹ per cm³. Phonon drag and polarons are left out, and whether the crystal can be so doped or so heated isn't calculated.", "The remaining notes are on the crystal's structure and ground state.", "The gap in r²SCAN+rVV10 is typically 20 to 30% too narrow, by our tests."], "caution": "Some of these results are doubtful; see the notes after them.", "values": {"net_doping_per_cm3": [1e+18, 1e+19, 1e+20, 1e+21], "seebeck_coefficient_microvolt_per_K": {"300 K": [700, 502, 308, 133], "600 K": [777, 579, 381, 186], "900 K": [811, 613, 414, 216]}, "seebeck_coefficient_with_scattering_by_density_of_states_microvolt_per_K": {"300 K": [620, 423, 235, 98], "600 K": [730, 531, 335, 150], "900 K": [775, 577, 379, 185]}, "seebeck_coefficient_by_axis_microvolt_per_K": {"best conducting": {"300 K": [706, 508, 314, 137], "600 K": [779, 581, 383, 186], "900 K": [809, 610, 412, 213]}, "second": {"300 K": [698, 500, 306, 136], "600 K": [780, 582, 384, 190], "900 K": [816, 617, 419, 222]}, "third": {"300 K": [683, 485, 290, 113], "600 K": [760, 562, 364, 171], "900 K": [806, 607, 409, 215]}}, "conductivity_over_relaxation_time_1e18_per_ohm_m_s": {"300 K": [0.013, 0.13, 1.3, 11], "600 K": [0.01, 0.1, 1.0, 9.4], "900 K": [0.0082, 0.082, 0.81, 7.6]}, "conductivity_over_relaxation_time_by_axis_1e18_per_ohm_m_s": {"best conducting": {"300 K": [0.019, 0.19, 1.8, 17], "600 K": [0.015, 0.15, 1.5, 14], "900 K": [0.012, 0.12, 1.2, 11]}, "second": {"300 K": [0.014, 0.14, 1.4, 12], "600 K": [0.011, 0.11, 1.1, 11], "900 K": [0.0093, 0.093, 0.93, 8.8]}, "third": {"300 K": [0.0058, 0.058, 0.56, 4.5], "600 K": [0.0039, 0.039, 0.39, 3.4], "900 K": [0.003, 0.03, 0.29, 2.7]}}, "fermi_level_below_the_valence_band_top_eV": {"300 K": [-0.14, -0.08, -0.02, 0.06], "600 K": [-0.35, -0.23, -0.11, 0.02], "900 K": [-0.58, -0.4, -0.22, -0.03]}, "conductivity_mass_in_electron_masses": {"300 K": [2.2, 2.2, 2.2, 2.5], "600 K": [2.8, 2.8, 2.8, 3.0], "900 K": [3.4, 3.4, 3.5, 3.7]}, "seebeck_mass_in_electron_masses": {"300 K": [4.9, 5.0, 5.0, 5.2], "600 K": [4.5, 4.5, 4.5, 4.2], "900 K": [3.9, 3.9, 3.9, 3.7]}, "highest_power_factor_over_relaxation_time_1e10_W_per_m_K2_s": {"300 K": 20, "600 K": 32, "900 K": 36}, "doping_at_that_power_factor_per_cm3": {"300 K": 7e+20, "600 K": 1e+21, "900 K": 1e+21}, "seebeck_coefficient_at_that_power_factor_microvolt_per_K": {"300 K": 155, "600 K": 186, "900 K": 216}, "gap_of_these_bands_eV": 3.4}, "structure": {"cell": {"a": 6.192, "b": 7.814, "c": 5.843, "beta": 103.78}, "sites": [["Si", "4e", 0.1223, 0.1352, 0.1171], ["S", "4e", 0.2286, 0.6065, 0.5115], ["S", "4e", 0.2521, 0.1412, 0.4903]], "relaxed_in": "r²SCAN+rVV10", "starting_structure": "a calculated one from the Materials Project"}, "ground_state": {"method": "r²SCAN+rVV10", "program": "dft", "energy_above_hull_meV_per_atom": 0, "magnetic_order": "none"}, "notes_on_the_results": {"notes": ["The bands have a gap of 3.40 eV, against a gap of 3.40 eV without spin–orbit coupling.", "Within 0.3 eV of their top, the valence bands have maxima at a point near k = (0.33, 0.4, 0.39) (4 valleys), at the zone-boundary point k = (0.5, 0, 0) (one valley, 0.21 eV lower), at the zone-boundary point k = (0.5, 0, −0.5) (one valley, shared by 2 bands, 0.27 eV lower) and at Γ (one valley, 0.27 eV lower). Here k is in the reciprocal axes of the conventional cell. Valleys with a barrier of under 15 meV between them count as one.", "The highest power factor is sought among the dopings of 10¹⁷ to 10²¹ per cm³ that give the coefficient the carriers' own sign, and leave the Fermi level within 0.5 eV of the gap. At 600 and 900 K it is still rising at one of those limits."], "on_the_method": {"known_error": "In our only tests with gaps over 1 eV in r²SCAN, on three oxides and TiCoSb, whose gaps reach 2.2 eV, it fell short of all 14 measured coefficients, typically by a third."}}, "run_times": {"this_property": ["r²SCAN single point, 2 runs (12 atoms): 7 s (36 k-points) and 8 s (150 k-points) on 4 vCPUs.", "r²SCAN single point with band energies, 2 runs (12 atoms, 36 k-points): 8 s (bands at 20 k-points) and 20 s (bands at 109 k-points) on 4 vCPUs (Intel Xeon 6975P-C).", "r²SCAN+SOC single point with band energies, 3 runs (12 atoms, 36 k-points): from 10 s (bands at 52 k-points) to 39 s (bands at 218 k-points) on 16 vCPUs (AMD EPYC), summing to 65 s.", "BoltzTraP2, band interpolation and Boltzmann transport (12 atoms, 14 bands, 272 irreducible k-points): 5 s on 4 vCPUs (AMD EPYC).", "BoltzTraP2, band interpolation and search for valleys (12 atoms, 14 bands, 272 irreducible k-points): 3 s on 4 vCPUs (AMD EPYC).", "Together these used 21 vCPU-minutes."]}}